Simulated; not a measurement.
{"formula": "Mg30AlVO32", "space_group": "P4/mmm", "property": "Bader charges", "method": {"name": "r²SCAN+U (U = 1 eV on V), with Bader's analysis of the density", "program": "our DFT code", "known_error": "In our tests on over 100 crystals, our DFT code's and VASP's mean charges of an element differed by 0.01 e in the median, and by about 0.3 e at most, in perchlorates, where our DFT code's match a calculation with all the electrons."}, "notes": ["A Bader charge is not an oxidation state: in a salt it's usually smaller, and in an alloy it also counts how the atoms share the space.", "Our own script averages the atoms' charges, and gives any maximum of the density on a bond between two like atoms of a non-metal or metalloid to those atoms.", "The remaining notes are on the crystal's structure and ground state.", "In our tests on oxides, the gap in r²SCAN with a U missed measured ones by 0.5 eV on average, and was about as often too wide as too narrow.", "r²SCAN+U can choose the wrong magnetic order, or give one to a crystal that really has none."], "caution": "The crystal's structure or ground state is in some doubt; see the notes after the results.", "structure": {"cell": {"a": 8.39, "c": 8.509}, "sites": [["Mg", "1a", 0, 0, 0], ["Mg", "1b", 0, 0, 0.5], ["Mg", "2e", 0, 0.5, 0.5], ["Mg", "2f", 0, 0.5, 0], ["Mg", "4j", 0.2495, 0.2495, 0], ["Mg", "4k", 0.2504, 0.2504, 0.5], ["Mg", "8s", 0.2502, 0, 0.2506], ["Mg", "8t", 0.2512, 0.5, 0.2508], ["Al", "1c", 0.5, 0.5, 0], ["V", "1d", 0.5, 0.5, 0.5], ["O", "2g", 0, 0, 0.249], ["O", "2h", 0.5, 0.5, 0.2116], ["O", "4i", 0, 0.5, 0.247], ["O", "4l", 0.2511, 0, 0], ["O", "4m", 0.2493, 0, 0.5], ["O", "4n", 0.2577, 0.5, 0], ["O", "4o", 0.2424, 0.5, 0.5], ["O", "8r", 0.2502, 0.2502, 0.2495]], "relaxed_in": "r²SCAN+U (U = 1 eV on V)", "starting_structure": "a calculated one from the Materials Project"}, "values": {"mean_charges_e": {"Mg": 1.74, "Al": 2.57, "V": 0.98, "O": -1.74}, "mean_basin_volumes_Å3": {"Mg": 4.5, "Al": 3.3, "V": 11.6, "O": 14.1}}, "ground_state": {"method": "r²SCAN+U", "program": "our DFT code", "energy_above_hull_meV_per_atom": 54, "magnetic_order": "antiferromagnetic"}, "notes_on_the_results": {"notes": ["The remaining notes are on the crystal's structure and ground state.", "The lowest calculated mixture of competing phases rests on the fitted energy of V, with which that metal's compounds are usually off by 0.1 eV for each of its atoms, and seldom by over 0.3. Alloys and other metal-rich compounds of V are left out in r²SCAN+U, and one of them might lower the mixture."]}, "run_times": {"this_property": ["Our DFT code, r²SCAN+U single point with Bader charges (128 atoms, 144 k-points, spin-polarised): 4.4 min on 32 vCPUs (Intel Xeon)."]}}